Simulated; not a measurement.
{"formula": "SrPd2InSn", "space_group": "P2_1/m", "property": "optical response and colour of a metal", "method": {"name": "r²SCAN", "program": "dft", "known_error": "In our tests on 21 metals, its reflectance near 633 nm missed the measured one by 4 percentage points in the median, but by 19 to 28 in copper, TiN and AuAl₂, and in an earlier test by 38 in VN."}, "notes": ["The spectrum is that of independent particles, without local fields or spin–orbit coupling. The free electrons' damping isn't calculated, but taken as 0.1 eV. The transitions between bands are smeared by 0.1 eV, and their lifetimes, which would smooth peaks and dips, are left out.", "A reflectance is a flat surface's at normal incidence, and the colour is that of its mirror reflection in daylight. They and ε are means over polarisations. The film is free-standing and has that mean ε, and the sunlight is AM1.5G. The sphere is far smaller than the wavelength, and a value for a range is a mean over photon energy.", "The lowest plasmon is taken as the first energy at which ε₁ rises through zero with an ε₂ under 2, or under 5 if that zero is sharp. The strongest peak of energy loss can lie far higher. Over 8 eV ε₁ often grazes zero, so the plasmon can be many eV wide, and another zero could have counted. Its energy hasn't been tested against measurement."], "structure": {"cell": {"a": 4.71, "b": 4.67, "c": 10.632, "beta": 91.43}, "sites": [["Sr", "2e", 0.2407, 0.25, 0.241], ["Pd", "2e", 0.2604, 0.25, 0.6335], ["Pd", "2e", 0.7876, 0.25, 0.0004], ["In", "2e", 0.7527, 0.25, 0.5007], ["Sn", "2e", 0.2777, 0.25, 0.8815]], "relaxed_in": "r²SCAN", "starting_structure": "a calculated one from the Open Quantum Materials Database"}, "values": {"unscreened_plasma_energy_of_free_electrons_eV": 4.88, "least_unscreened_plasma_energy_over_polarisations_eV": 4.34, "polarisation_of_plasmon_and_onset": "in the direction in which the crystal conducts best", "lowest_plasmon_eV": 10.99, "interband_onset_eV": null, "reflectance_percent": {"450 nm": 46, "550 nm": 67, "633 nm": 69, "650 nm": 70}, "permittivity_at_633_nm": {"ε1": -10, "ε2": 9.1}, "interband_ε2": {"0.5 eV": 68, "0.75 eV": 47, "1 eV": 31, "1.25 eV": 24, "1.5 eV": 15, "2 eV": 8.7, "3 eV": 5.7, "5 eV": 5.2}, "plasmonic_quality_−ε1/ε2_at_633_nm": 1.1, "colour_CIELAB": {"L*": 85, "a*": -5, "b*": 17, "C*": 17}, "sunlight_absorbed_by_an_opaque_piece_percent": 31, "daylight_through_a_10_nm_film_percent": 44, "width_of_hyperbolic_range_eV": 0.0, "absorption_of_a_small_sphere_in_water_um2_per_um3": {"400 to 700 nm": 36, "700 to 1350 nm": 4.5}, "mean_interband_ε2_from_800_to_2500_nm": 35}, "ground_state": {"method": "r²SCAN", "program": "dft", "energy_above_hull_meV_per_atom": 0, "magnetic_order": "none"}, "notes_on_the_results": {"notes": ["The free electrons' plasma energy is 4.88 eV (5.3 along b, 5.0 at 5° from a and 4.3 nearly perpendicular to the ab plane). The plasmon is given for light polarised in the direction in which the crystal conducts best. That polarisation's ε₁ first rises through zero at 3.82 eV, but with an ε₂ of 4.6 that is too damped to count as a plasmon. With such a loss a zero counts only if its width is under a fifth of its energy, and this one's width is 1.57 eV. The lowest zero that is sharp, or has little loss, is the plasmon at 10.99 eV.", "For light polarised in the direction in which the crystal conducts best, the ε₂ of the transitions between bands is already over 1 at 0.3 eV, the lowest energy that is looked at, so no onset is given. A clear window, in which it stays under 1 just above the plasmon, is looked for only where the plasmon lies under 5 eV.", "At 633 nm, by axis, ε is −14 + 6.9i nearly perpendicular to the ab plane, −8.4 + 9.3i along b and −7.5 + 11i at 4° from a. Depending on the polarisation, the reflectance runs from 61 to 81%, a contrast of 19 points by the unrounded values.", "Between 0.5 and 5 eV, a small sphere of it in water absorbs with its most prominent peak at 2.64 eV, where its cross-section for each volume is 67 μm² per μm³ and ε is −3.4 + 2.5i for the polarisation that absorbs most. The sphere's plasmon needs ε₁ near −3.5 and a small ε₂.", "From 6.47 eV to 7.60 eV, ε₁ is negative for one polarisation and positive for another, and that is the widest of several such stretches. But to count as hyperbolic it has to be larger in size than ε₂ in both, and no such range is 0.05 eV wide. Within that stretch it comes nearest at 7.19 eV, where ε is −0.13 + 3.3i at 40° from c and 0.11 + 3.1i at 39° from a."]}, "run_times": {"this_property": ["r²SCAN single point with independent-particle optics (10 atoms, 252 k-points, 126-point k-mesh for the optics, 174 bands, k·p interpolation between the k-points): 2.9 min on 4 vCPUs (AMD EPYC)."]}}